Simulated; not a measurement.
{"formula": "Rh2AuZn8", "space_group": "C2/m", "property": "relaxed structure and formation energy", "method": {"name": "r²SCAN", "program": "dft", "known_error": "On alloys and other crystals with few anions or none in our tests, it missed measured formation enthalpies by 0.05 eV per atom and volumes by 1.5% on average. Its competing phases and elements may have used any of our builds. Put on one zero, their energies agreed within 0.13 meV per atom in nine of ten, but about one magnetic run in fifty ended in another state."}, "notes": ["The values with spin–orbit coupling rest on a further run, with no atom moved. All the others leave it out.", "The hull is built from a list of measured and predicted phases of these elements, in the same method. Most of those were relaxed by a learned potential and then loosely by DFT, which in a few left the potential's cell as it was.", "In our tests the cohesive energies of 22 transition metals missed by 0.4 eV per atom on average, and a compound carries its elements' errors in proportion.", "The states at the Fermi level are averaged over about 0.1 eV.", "A label such as Zn1 counts that element's sites, in the structure's order.", "The formation energy is relative to fcc Rh, fcc Au and hcp Zn.", "Our list of phases has no other structure of this formula, so none was compared."], "values": {"formation_energy_eV_per_atom": -0.283, "energy_above_hull_meV_per_atom": 51, "cohesive_energy_eV_per_atom": 2.65, "band_gap_eV": 0.0, "states_at_fermi_level_per_eV_per_atom": 0.22, "unenhanced_sommerfeld_coefficient_mJ_per_K2_per_mol_of_atoms": 0.52, "density_g_per_cm3": 9.84, "volume_Å3_per_atom": 14.2, "magnetic_order": "none", "formation_energy_with_spin_orbit_eV_per_atom": -0.286, "band_gap_with_spin_orbit_eV": 0.0, "states_at_fermi_level_with_spin_orbit_per_eV_per_atom": 0.22, "dimensions_of_bonding": 3, "is_polar": false, "nearest_neighbours_Å": {"Rh–Zn": 2.5, "Zn–Zn": 2.6, "Au–Zn": 2.65}, "neighbours": {"Rh": "10 Zn at 2.50 to 2.71 Å", "Au": "12 Zn (2 at 2.65, 6 at 2.73 and 4 at 2.86 Å) [cuboctahedron]", "Zn1": "3 Rh (2 at 2.50 and 1 at 2.67 Å), 1 Au at 2.65 Å and 9 Zn at 2.65 to 3.20 Å", "Zn2": "8 Zn at 2.63 to 2.96 Å, 3 Rh (1 at 2.64 and 2 at 2.71 Å) and 1 Au at 2.73 Å [cuboctahedron]", "Zn3": "3 Rh (2 at 2.60 and 1 at 2.64 Å), 7 Zn at 2.63 to 2.96 Å and 2 Au at 2.73 Å", "Zn4": "1 Rh at 2.59 Å, 9 Zn at 2.60 to 3.05 Å and 2 Au at 2.86 Å"}, "shortest_distances_of_other_pairs_Å": {"Rh–Rh": 3.18, "Rh–Au": 3.51}, "lowest_mixture_of_other_formulas": [{"formula": "RhZn3", "space_group": "I4/mmm", "share_of_atoms": 0.727, "formation_energy_eV_per_atom": -0.386, "structure_is_from": "Alexandria"}, {"formula": "Au2Zn3", "space_group": "Cmcm", "share_of_atoms": 0.151, "formation_energy_eV_per_atom": -0.211, "structure_is_from": "Alexandria"}, {"formula": "AuZn3", "space_group": "Pm-3n", "share_of_atoms": 0.121, "formation_energy_eV_per_atom": -0.18, "structure_is_from": "the Materials Project"}], "energy_above_that_mixture_meV_per_atom": 51}, "structure": {"cell": {"a": 13.298, "b": 4.003, "c": 6.437, "beta": 114.26}, "sites": [["Rh", "4i", 0.2836, 0, 0.347], ["Au", "2a", 0, 0, 0], ["Zn", "4i", 0.108, 0, 0.4489], ["Zn", "4i", 0.1807, 0, 0.899], ["Zn", "4i", 0.3522, 0, 0.7952], ["Zn", "4i", 0.4625, 0, 0.2787]], "relaxed_in": "r²SCAN", "before_relaxation": {"source": "a calculated one from the Alexandria database", "space_group": "C2/m", "cell": {"a": 13.522, "b": 4.024, "c": 6.549, "beta": 113.99}, "sites": [["Rh", "4i", 0.2798, 0, 0.3442], ["Au", "2a", 0, 0, 0], ["Zn", "4i", 0.1068, 0, 0.4519], ["Zn", "4i", 0.1832, 0, 0.9005], ["Zn", "4i", 0.3548, 0, 0.7923], ["Zn", "4i", 0.4577, 0, 0.2762]]}}, "notes_on_the_results": {"notes": ["DFT reaches this structure both by itself and after a learned potential has taken the relaxation's first steps. No distortion of lower symmetry was looked for, except any that an order of spins or orbitals brings, so the crystal may be unstable against one.", "No lower state came from starting with parallel spins."]}, "run_times": {"relaxation_and_ground_state": ["The learned potential PET-MAD, first guess at the structure, which DFT may not use (11 atoms): 13 s on 4 vCPUs (AMD EPYC).", "r²SCAN single point, 3 runs (11 atoms): from 15 s to 20 s (both of those: 60 k-points, spin-polarised) on 4 vCPUs (Intel Xeon), summing to 51 s.", "r²SCAN single point, 3 runs (11 atoms): from 9 s (225 k-points, spin-polarised, light settings) to 13 s (576 k-points) on 16 vCPUs (Intel Xeon), summing to 32 s.", "r²SCAN relaxation, 3 runs (11 atoms): from 16 s (243 k-points, 6 steps) to 22 s (240 k-points, 8 steps) on 16 vCPUs (Intel Xeon), summing to 59 s.", "r²SCAN single point with band energies (11 atoms, 288 k-points, bands at 424 k-points): 13 s on 16 vCPUs (Intel Xeon).", "r²SCAN single point with density of states (11 atoms, 135 k-points, 1,080-point k-mesh for the density of states): 19 s on 16 vCPUs (Intel Xeon).", "r²SCAN+SOC single point with density of states (11 atoms, 135 k-points, 1,080-point k-mesh for the density of states): 63 s on 16 vCPUs (Intel Xeon).", "Together these used 54 vCPU-minutes."]}}